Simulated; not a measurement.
{"formula": "Ba3V2O8", "space_group": "R-3m", "property": "point defect", "of": {"defect": "Si on V's site"}, "method": {"name": "r²SCAN supercell at one k-point, searched from several starting structures in PBEsol, relaxed in VASP, given its energies by single points in our DFT code, corrected for its size, and set against HSE06's band edges", "program": "VASP 6.6.1 for the supercells' structures, with our DFT code for their energies, our DFT code for the band edges and the permittivity, and pydefect 0.10.1 for the correction", "known_error": "Twenty-four acceptors' levels were 0.26 eV from measured ones on average, and mostly too deep; formation energies were 0.5 eV off for Schottky and Frenkel pairs, nearly all in halides, and a like calculation of neutral oxygen vacancies was 0.8 eV off. All those tests but the oxygen vacancies' had VASP's energies for the supercells, and not our DFT code's. The cells weren't relaxed again in our DFT code, which would usually change the energies only slightly. A capture's relaxation and emission peak are more sensitive to that."}, "notes": ["Charges from +1 to −1 were calculated, in a supercell of 52 atoms whose images lie 9.8 Å apart. There, at one mean-value k-point, away from Γ, VASP relaxed eight defect structures with PBEsol, and then, with r²SCAN, the best at each charge that the defect held. A relaxation stops, often at its first step in the second functional, once it is predicted to gain under 4 meV more in the first or 8 meV in the second, and that gain is counted. One that runs out of steps may have up to 50 meV left. The size correction (after Kumagai and Oba) uses a static permittivity of 10 to 24 by axis.", "The remaining notes are on the crystal's structure and ground state.", "In our tests on thirteen oxides of pentavalent V, the gap in r²SCAN was from 13% narrower than the measured one to 30% wider, and more often wider."], "caution": "Some of these results are doubtful; see the notes after them.", "values": {"host_band_gap_eV": 5.38, "stable_charges": [1, 0, -1], "transition_levels": [{"charges": "+1/0", "above_valence_band_eV": 0.51, "below_conduction_band_eV": 4.88}, {"charges": "0/-1", "above_valence_band_eV": 1.45, "below_conduction_band_eV": 3.93}], "formation_energy_with_fermi_level_at_valence_band_top_eV": {"+1": null, "0": 1.53, "-1": 2.98}, "formation_energy_with_fermi_level_in_mid_gap_eV": 0.29, "growth_for_these_energies": {"favours_the_defect": "most", "chemical_potentials_from_elements_at_0_K_eV": {"Si": -7.38, "V": -7.75}, "in_equilibrium_with": ["O₂ gas at 1000 K and 1 bar", "solid Ba₂SiO₄ from the Materials Project", "solid BaSiO₃ from the Materials Project"]}, "unpaired_electrons": {"+1": null, "0": 1, "-1": 0}, "capture_of_a_carrier": {"charge_before": 0, "captures": "electron", "zero_phonon_line_eV": 3.93, "relaxation_energy_eV": 0.97, "mean_phonon_energy_meV": 51, "huang_rhys_factor": 19.1, "classical_barrier_to_nonradiative_capture_eV": 2.26, "emission_peak_if_radiative_eV": 2.96, "emission_width_at_300_K_eV": 0.6}}, "structure": {"cell": {"a": 5.79, "c": 21.344}, "sites": [["Ba", "3a", 0, 0, 0], ["Ba", "6c", 0, 0, 0.2051], ["V", "6c", 0, 0, 0.4072], ["O", "6c", 0, 0, 0.3276], ["O", "18h", 0.161, 0.839, 0.5657]], "relaxed_in": "r²SCAN", "starting_structure": "a measured one from the Crystallography Open Database"}, "ground_state": {"method": "r²SCAN", "program": "our DFT code", "energy_above_hull_meV_per_atom": 0, "magnetic_order": "none"}, "notes_on_the_results": {"notes": ["Aligned by the mean electrostatic potential, HSE06's valence-band top lies 0.71 eV below r²SCAN's, and its conduction-band bottom 0.54 eV above r²SCAN's, whose gap is 4.14 eV with the supercell's settings. Unless it is said below, a deep level stays put while those edges move, so its depth changes by that edge's shift.", "The formation energies and levels are from single points in our DFT code with r²SCAN, at the same k-point, on the structures that VASP relaxed: the perfect cell's and the defect's at charges of +1, 0 and −1. The elements' energies are our DFT code's too, as the chemical potentials are. The structures, the spins, the orbitals that decide which states count and the relaxation that follows a capture are VASP's. So are r²SCAN's own gap and band edges above, and the energy by which the perfect crystal traps a carrier, which therefore compares only roughly with the energies here.", "At a charge of −1, it has 4 O at 1.65 Å, where V had 4 O at 1.71 Å. At a charge of 0, with one unpaired electron and 78% of the atoms' spin on two O, it has 4 O at 1.62 to 1.65 Å, where V had 4 O at 1.71 Å. At a charge of +1, it has 4 O at 1.57 to 1.70 Å, where V had 4 O at 1.71 Å, and lies 0.3 Å off the site.", "At a charge of 0 the defect can capture an electron from the conduction-band bottom, which frees 3.93 eV. The atoms then move, by 3.9 amu^½ Å in mass-weighted distance, and give 0.97 eV to phonons, so the emission peaks at 2.96 eV. Of that relaxation, 0.43 eV is the correction for the cell's size, mostly for the ions' polarisation beyond it. The motion and its forces are only those within the cell. By the forces that set off that motion, the phonons' mean energy is 51 meV, and so the Huang–Rhys factor is 19. That makes the band 0.52 eV wide at half its height in the cold, and 0.60 eV at 300 K. The two states' parabolas cross 2.3 eV up, which is the classical barrier to capture without light. Any error in HSE06's gap passes into these energies. Stiff modes rule the phonons' mean energy, so the Huang–Rhys factor is a lower bound. The electron is taken from its band's edge, though by this method it first traps itself in this crystal, by 0.72 eV, which would lower the zero-phonon line by as much. In our tests in GaN, this method's emission peaks were 0.15 to 0.9 eV too low.", "O₂ is taken as no richer than at 1000 K and 1 bar, and all else is at 0 K. With the Fermi level less than 2.40 eV below the conduction-band bottom its energy is below zero, so it would form until it had pushed the Fermi level back.", "The level (+1/0) lies inside r²SCAN's own valence band, and would leave the gap if it moved with that edge to HSE06's. By this method, the last hole at a charge of +1 is bound hardly more deeply, if at all, than one that traps itself in the perfect crystal, which gains 0.68 eV with its self-interaction avoided. So it may belong or pass to the host, and that charge may not be stable. This Si has no valence electron left to give once the defect's charge is −1, so at +1 the further holes are on the host's atoms, some of which may have formed a new bond. Only the nearest neighbours are listed, so longer bonds may be left out. In such a compound of V, HSE06's gap may be too wide as well as too narrow, and the levels' depths err with it. The edges' error also passes into the formation energies of charged states, and of those with a shallow or localised carrier.", "With two or more holes, this defect may have a lower structure than the search found, since two O atoms can then bond, and not every pair was tried. So the values that this is likeliest to change aren't given, and the others are for the structures that were found."]}, "run_times": {"this_property": ["Our DFT code, r²SCAN single point, 5 runs: from 11 s (52 atoms, 1 k-point) to 51 s (52 atoms, 1 k-point, spin-polarised) on 4 vCPUs (Intel Xeon), summing to 2.1 min.", "Our DFT code, HSE06 single point with band energies (13 atoms, 25 k-points, bands at 3 k-points): 24 s on 16 vCPUs (AMD EPYC).", "Our DFT code, r²SCAN single point with band energies (13 atoms, 108 k-points, bands at 4 k-points): 6 s on 4 vCPUs (AMD EPYC).", "Our DFT code, r²SCAN DFPT Γ-point phonons, permittivity and Born charges with their ground state (13 atoms, 4×4×4 k-mesh, 4×4×4 k-mesh for the density and further k-points of its own for the field's response): 41 s on 4 vCPUs (AMD EPYC 9R45).", "pydefect, finite-size charge corrections, 9 runs: 2 to 3 s each on 4 vCPUs (Intel Xeon), summing to 20 s.", "Its runs, timed or not, include those on the perfect crystal, and any on an element, but not those behind its hull of competing phases."]}}